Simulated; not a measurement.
{"formula": "Sr2CaP4", "space_group": "Fdd2", "property": "second-order optical susceptibility", "method": {"name": "r²SCAN perturbation theory to third order, for the electrons at low frequency with the ions held, on the structure from r²SCAN+rVV10", "program": "The DFT code, with our own scripts for the figures over directions", "known_error": "In our tests on CdTe, ZnGeP₂, GaAs and ZnO, whose gaps in r²SCAN are under 1.5 eV, the largest entries were 1.2, 1.2, 1.35 and 3.2 times those measured with infrared light (ZnO's by Zu et al., arXiv:2304.14532), and a smaller entry was far rougher."}, "notes": ["The response has local fields but no excitons, and keeps r²SCAN's own gap, which is about 1.2 eV on its k-mesh, though a mesh can miss the band edges.", "d is half of χ⁽²⁾, in Voigt's notation with x, y and z along a, b and c. Symmetry, and Kleinman's at low frequency, gives the entries that aren't listed, and all change sign in the inverted crystal.", "A powder's d is Kurtz and Perry's root mean square over orientations, which ignores phase matching. The largest d is a size, without its sign."], "caution": "The crystal's structure or ground state is in some doubt; see the notes after the results.", "structure": {"cell": {"a": 14.197, "b": 17.255, "c": 5.632}, "sites": [["Sr", "16b", 0.0023, 0.1688, 0], ["Ca", "8a", 0, 0, 0.4885], ["P", "16b", 0.0799, 0.4991, 0.4914], ["P", "16b", 0.0958, 0.1724, 0.5006]], "relaxed_in": "r²SCAN+rVV10", "starting_structure": "a calculated one, made by putting other elements into a structure from the Materials Project or the Crystallography Open Database and relaxing it with the learned potential PET-OMat"}, "values": {"powder_d_pm_per_V": 14.3, "largest_d_with_pump_and_harmonic_polarised_alike_pm_per_V": 22.1, "light_polarised_for_that_d": "at θ = 56° from z and φ = 0° from x", "d_pm_per_V": {"d31": -19.7, "d32": 13.5, "d33": 3.15}, "refractive_indices_for_light_polarised": {"along a": 3.082, "along b": 2.879, "along c": 2.797}, "miller_ratio_pm_per_V": 0.033}, "ground_state": {"method": "r²SCAN+rVV10", "program": "dft", "energy_above_hull_meV_per_atom": 14, "magnetic_order": "none"}, "notes_on_the_results": {"notes": ["Miller's ratio is the powder's d over the cube of the mean linear susceptibility. The run bounds its own numerical error at 0.06 pm/V in an entry of d.", "The remaining notes are on the crystal's structure and ground state.", "At its size, the gap in r²SCAN+rVV10 is typically 20 to 40% too narrow, by our tests, and can be under half the real one."]}, "run_times": {"this_property": ["r²SCAN DFPT Raman tensors and χ⁽²⁾ with their ground state (14 atoms, 24 k-points, 192-point k-mesh for the density and further k-points of its own for the field's response): 5.2 min on 16 vCPUs (Intel Xeon)."]}}